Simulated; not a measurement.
{"what": "The least recoil energy that knocks GaCl off a surface, as in sputtering and in the ion step of plasma atomic layer etching", "surface": "a rearranged form of amorphous InGaZnO₄ with OH, then modified (added HCl: 6 in the cell, or 5.2 per nm²)", "kick": "It's given to the group GaCl, led by its Ga, with ligands that it shared with its neighbours, along the outward normal. All its atoms get the same velocity, whereas a real collision usually hits one. Of a recoil of the Ga alone, only 66% would be the motion of the group as a whole, so its threshold could be quite different.", "series": "Other records change the material, its ending, the modifier, its coverage, the kicked atoms or the angle.", "method": "Born–Oppenheimer molecular dynamics in plane-wave PAW DFT, with r²SCAN in VASP, a cutoff of 400 eV and no dipole correction. It has Γ alone, Gaussian smearing of 0.08 eV, whose free energy it follows, and the PAW files Cl, Ga_d, H, In_d, O and Zn.", "search": "The kicked atoms are given one common velocity, and the rest start still, at 0 K. Velocity Verlet moves them on VASP's forces, with no thermostat and a time step that keeps each move under about 0.1 Å. As bonds stretch, the electrons are solved again from spin-polarised starts, and a lower state is taken. A trial near the threshold then goes back to about where that state became the lower. The energy that it still gains is added to the outward motion of the kicked atoms and their ligands. A trial ends once the leading atom has turned back, or has come clear, with whatever it carries, by 2.5 Å more than the covalent radii's sum and at least 4 Å, or by 0.8 Å less once it's over the whole slab and pulled by under 0.2 eV/Å. One that does neither in 1.6 ps or 700 steps, or that nears the slab's next image, counts as not leaving. One that is clear counts as leaving if it has energy to spare. That is its kinetic energy along the normal, less the binding that remains and the numerical drift of the total energy, of which a hot molecule, or one with atoms that weren't kicked, is charged only its rise's share. The binding comes from the slab and the fragment calculated apart, each neutral and as it stands. Kicks are tried until one that takes it off and one that doesn't lie within 6%. That assumes that a stronger kick never does less, which can fail where the atom runs into others or can take them with it. Where that seemed likely, a weaker kick was tried too.", "limits": "This is one site and one direction, and counts only the first flight. What leaves is taken to be neutral, and the electrons stay in their lowest state that was found. Their total spin is free to change, which a real flight may be too quick for, and would then cost more. There are no vibrations, which would spread the threshold, and no spin–orbit coupling, which would lower it for a heavy open-shell atom. It isn't the ion energy at which sputtering begins, since an ion passes on only part of its energy, and that has to be turned outwards.", "check_against_measurements": "Three thresholds in r²SCAN were checked against electron-beam damage. A threshold's largest part is the energy to free an atom, which was checked by 24 elements' cohesive energies, without zero-point or spin–orbit terms. In r²SCAN those are a mean of 0.36 eV (6%) off, and the differences between elements 0.51 eV (25%), of which 94% have the right sign. The three thresholds meet the marks that were set beforehand, and those differences miss theirs, of 20%. Neither check has a surface of this sort, so it's unchecked.", "slab": "Ga₁₂In₁₂Zn₁₂Cl₆H₂₀O₅₅, over 116 Å². The slab was cut from a glass that the learned potential PET-MAD-S 1.6 quenched from the melt, and that r²SCAN+rVV10 relaxed to zero stress. Its lower part is held, and carries three split water molecules. That potential placed the water, and annealed the slab, and r²SCAN+rVV10 then chose among several forms. This is one patch of 1.2 nm² of one glass, whose sites differ from each other and from other patches'. All that, and any count in its name, describes the surface as it was first made. A further search with nothing added, on learned potentials and then in DFT, found a rearranged form, which is the start here. Its energy against the first, in eV a cell, is -0.44 in r²SCAN+rVV10, -0.20 in RPBE and -0.43 in rev-vdW-DF2. Back bonds broken: 3 Ga–O, 2 In–O and 1 Zn–O. New ones: 2 In–O, 1 Ga–O and 1 Zn–O. A real surface needn't have this form. The modified layer is the lowest, in r²SCAN+rVV10 in our DFT code, of those that learned potentials proposed after 8,486 trial structures. A plasma leaves a layer that is less ordered, and often thicker. Its lattice is r²SCAN+rVV10's, from our DFT code. Its free atoms were relaxed in r²SCAN in VASP, to a largest force of 0.03 eV/Å.", "threshold_in_r²SCAN": {"eV": 10.5, "between_eV": [10.18, 10.74], "found": "as the middle of those two kicks, to within 2.7%", "the_Ga_leaves_just_above_it_as": "GaCl₂OZn(OH)"}, "the_kicked_atoms": {"about": "In r²SCAN, before the kick. Bonds are judged by distance, up to 1.25 times the covalent radii's sum, but none is counted between a compound's cations, and only one for an H on a non-metal. Bader's charges scatter by about 0.1 e between like atoms.", "kicked_mass_Da": 105.2, "depth_of_the_Ga_under_the_highest_atom_Å": 3.43, "bonds_to_the_rest_Å": {"Ga–O": [1.83, 1.86, 1.91, 2.07], "Cl–Zn": [2.35]}, "bonds_within_the_group_Å": {"Ga–Cl": [2.37]}, "in_the_way": "Going straight, a kicked Ga would pass 2.23 Å from Zn 95. They're 2.96 Å apart at rest, and their covalent radii sum to 2.44. That atom is carried off too.", "Bader_charges_e": {"the_kicked_Ga": 1.89, "the_whole_group": 1.26, "mean_of_the_atoms_that_hold_it": {"O": -1.3, "Zn": 1.19}}, "the_slab's_gap_on_these_k_points_eV": 2.18}, "frozen_removal_energy": {"about": "The energy to take the kicked atoms far away with every atom frozen, theirs and the slab's, as single points on the r²SCAN structure. The slab and the free atoms are each neutral, and each the lowest that a few starting spins led to. The other methods start from r²SCAN's electronic states, and only rVV10 has long-range dispersion. Nothing relaxes, so it's more than a desorption energy.", "eV": {"r²SCAN": 9.36, "r²SCAN+rVV10": 9.74, "PBEsol": 9.06, "RPBE": 7.03, "HSE06": 9.51}, "the_methods": "agree that it costs energy", "spread_eV": 2.71, "spread_%_of_r²SCAN's": 28.9, "moments_in_r²SCAN_μB": {"free GaCl": 0, "the slab that is left": 2.0}}, "trials_in_r²SCAN": [{"kick_eV": 10.18, "outcome": "the Ga turned back", "after_fs": 711, "steps_calculated": 648, "highest_rise_of_the_group's_centre_Å": 5.03, "drift_of_the_total_energy_%_of_the_kick": 22.4}, {"kick_eV": 10.74, "outcome": "GaCl₂OZn(OH) leaves", "after_fs": 597, "steps_calculated": 566, "highest_rise_of_the_group's_centre_Å": 6.92, "binding_that_remains_eV": 0.02, "spare_eV": 0.18, "drift_of_the_total_energy_%_of_the_kick": 19.8}, {"kick_eV": 11.33, "outcome": "GaCl₂O(OH)Zn leaves", "after_fs": 436, "steps_calculated": 395, "highest_rise_of_the_group's_centre_Å": 7.02, "binding_that_remains_eV": 0.11, "spare_eV": 0.74, "drift_of_the_total_energy_%_of_the_kick": 12.4}, {"kick_eV": 12.71, "outcome": "GaCl₂OZn(OH) leaves", "after_fs": 372, "steps_calculated": 326, "highest_rise_of_the_group's_centre_Å": 7.56, "binding_that_remains_eV": 0.08, "spare_eV": 1.83, "drift_of_the_total_energy_%_of_the_kick": 10.4}, {"kick_eV": 13.41, "outcome": "GaCl₂OZn(OH) leaves", "after_fs": 369, "steps_calculated": 319, "highest_rise_of_the_group's_centre_Å": 7.9, "binding_that_remains_eV": 0.02, "spare_eV": 2.2, "drift_of_the_total_energy_%_of_the_kick": 10.3}], "the_slowest_flight_that_left": {"about": "In r²SCAN, after the kick of 10.74 eV. The rise, the kinetic energy and the pull are along the normal, for the centre of mass of the kicked atoms with any ligands that hung on them, less any that have broken away. Their moment is that within the PAW spheres, which hold only part of it.", "columns": ["fs", "rise_Å", "kinetic_energy_eV", "the_cell's_potential_energy_eV", "pull_back_eV_per_Å", "moment_μB"], "rows": [[11.8, 0.51, 9.4, 1.21, 4.31, 0.0], [25.3, 1.03, 6.89, 3.02, 5.18, 0.0], [40.3, 1.51, 4.45, 4.43, 4.76, 0.0], [59.8, 2.0, 2.66, 6.01, 2.54, 0.0], [86.8, 2.52, 1.44, 6.03, 2.14, 0.0], [119.8, 3.02, 1.29, 6.9, 0.24, 0.0], [156.75, 3.51, 0.73, 6.43, 0.45, 0.0], [197.74, 4.0, 1.05, 6.8, -0.84, 0.0], [235.14, 4.5, 0.79, 7.07, 0.96, 0.0], [281.62, 5.0, 0.62, 7.66, 0.0], [341.76, 5.51, 0.31, 7.41, 1.03, 0.0], [411.99, 6.0, 0.22, 8.54, 0.33, 0.0], [517.87, 6.5, 0.23, 8.08, -1.16, 0.0]], "hardest_pull_eV_per_Å": 5.22, "at_a_rise_of_Å": 1.24, "as_GaCl₂OZn(OH)_comes_clear": {"angle_from_the_normal_deg": 17, "kinetic_energy_of_its_sideways_motion_eV": 0.05, "kinetic_energy_of_its_rotation_and_vibration_eV": 1.0, "kinetic_energy_of_the_slab_eV": 2.83, "largest_move_of_an_atom_of_the_slab_Å": 3.1}}, "tests_of_the_method": {"The frozen removal energy in r²SCAN on a shifted 2×2 mesh": {"eV": 9.38, "difference_eV": 0.01, "difference_%": 0.1}}, "structure": {"about": "In Å, with atoms counted from 0.", "cell": [[10.829, 0.0, 0.0], [0.318, 10.751, 0.0], [0.0, 0.0, 27.6]], "symbols": ["O", "O", "Zn", "Zn", "O", "In", "In", "O", "O", "O", "Zn", "O", "O", "In", "Ga", "Ga", "O", "O", "O", "O", "O", "Zn", "O", "In", "In", "O", "O", "O", "O", "In", "O", "In", "Zn", "O", "Ga", "Zn", "In", "O", "Zn", "O", "O", "H", "H", "O", "H", "H", "O", "H", "H", "In", "O", "O", "O", "O", "Ga", "O", "O", "Zn", "O", "O", "Ga", "O", "O", "O", "Ga", "Ga", "In", "Zn", "In", "Ga", "Ga", "O", "O", "O", "O", "Ga", "O", "O", "O", "H", "O", "O", "H", "H", "H", "H", "H", "Cl", "Cl", "Zn", "In", "O", "O", "O", "O", "Zn", "Zn", "O", "Ga", "Ga", "O", "O", "O", "O", "H", "O", "H", "H", "H", "H", "Cl", "H", "Cl", "H", "Cl", "Cl", "H"], "positions": [[8.868, 9.608, 3.05], [4.489, 2.702, 5.114], [3.717, 7.121, 3.902], [6.086, 3.032, 4.03], [6.423, 4.947, 3.963], [3.377, 4.463, 5.578], [2.622, 1.39, 5.402], [1.716, 3.176, 5.243], [3.888, 10.652, 4.162], [0.259, 7.92, 5.051], [0.766, 6.134, 4.088], [2.601, 5.678, 4.016], [10.501, 5.272, 5.447], [7.698, 0.346, 4.124], [4.83, 9.322, 5.173], [9.493, 8.29, 4.071], [5.386, 7.717, 4.442], [3.435, 8.628, 6.243], [8.09, 4.944, 6.619], [6.345, 10.305, 5.376], [8.415, 7.617, 5.45], [1.709, 9.127, 5.236], [9.246, 10.39, 5.787], [6.727, 6.307, 5.645], [10.23, 7.105, 6.838], [7.258, 2.042, 5.269], [2.184, 5.177, 7.183], [3.678, 0.929, 7.12], [9.913, 2.411, 6.734], [0.573, 3.853, 6.89], [4.987, 5.459, 6.582], [7.68, 9.351, 6.783], [4.381, 7.154, 7.381], [0.994, 0.127, 5.881], [10.218, 0.599, 6.681], [8.079, 2.971, 6.749], [5.629, 1.426, 6.6], [6.286, 7.765, 7.385], [2.419, 8.978, 7.968], [6.467, 2.804, 7.964], [10.09, 6.826, 2.95], [9.985, 6.903, 2.0], [9.552, 5.044, 5.396], [6.706, 1.677, 2.732], [6.159, 1.301, 2.038], [6.772, 5.285, 3.134], [2.513, 8.651, 3.381], [1.832, 8.44, 2.737], [3.297, 10.146, 3.561], [2.288, 5.437, 9.232], [0.532, 8.53, 7.849], [3.321, 7.392, 8.907], [10.37, 5.419, 8.195], [7.051, 5.727, 9.16], [10.21, 9.345, 9.053], [8.727, 8.337, 8.385], [6.423, 0.029, 8.164], [5.662, 4.625, 8.265], [2.486, 10.399, 9.268], [1.511, 2.392, 8.321], [2.926, 1.24, 8.779], [9.866, 0.367, 8.521], [4.31, 1.611, 9.993], [8.689, 3.111, 9.552], [8.693, 4.951, 8.777], [7.06, 7.598, 9.196], [6.867, 1.616, 9.656], [4.14, 8.147, 10.528], [10.647, 2.245, 9.522], [4.521, 3.296, 10.75], [8.03, 3.822, 11.434], [0.871, 3.99, 10.546], [6.351, 3.14, 11.017], [5.801, 8.994, 9.824], [9.116, 5.305, 10.878], [0.092, 5.58, 11.487], [7.511, 5.059, 12.816], [3.445, 3.541, 12.242], [1.184, 6.687, 10.471], [1.667, 7.424, 10.944], [2.731, 0.868, 12.229], [4.117, 4.472, 9.425], [3.855, 7.598, 14.031], [6.143, 10.158, 8.699], [3.475, 4.483, 12.495], [6.572, 5.179, 13.033], [0.718, 5.138, 13.891], [4.771, 6.441, 12.031], [5.759, 10.077, 13.005], [9.346, 0.5, 11.944], [1.385, 2.794, 12.372], [7.729, 7.886, 11.018], [0.264, 1.236, 11.29], [10.145, 7.103, 12.448], [7.725, 0.166, 10.858], [10.157, 7.969, 14.192], [1.704, 10.334, 11.065], [10.571, 9.385, 10.858], [8.349, 6.67, 12.235], [6.898, 9.524, 11.287], [13.831, 0.105, 14.583], [8.921, 2.506, 12.418], [13.398, 8.667, 11.579], [0.928, 4.839, 12.991], [13.535, 8.501, 12.539], [3.107, 8.184, 14.234], [2.218, 0.511, 14.993], [10.431, 8.535, 11.357], [2.934, 0.521, 13.21], [3.556, 0.929, 11.702], [11.463, 7.001, 15.661], [2.435, 7.667, 14.731], [9.857, -0.494, 13.956], [3.247, 9.877, 14.635], [7.831, 7.632, 14.339], [0.848, 2.292, 14.677], [8.943, 2.685, 13.37]], "held_atoms": [0, 1, 2, 3, 4, 5, 6, 7, 8, 9, 10, 11, 12, 13, 14, 15, 16, 17, 18, 19, 20, 21, 22, 23, 24, 25, 26, 27, 28, 29, 30, 31, 32, 33, 34, 35, 36, 37, 38, 39, 40, 41, 42, 43, 44, 45, 46, 47, 48], "kicked_atoms": [98, 114], "direction_of_the_kick": [0, 0, 1], "moves_of_over_0.2_Å_by_the_end_of_the_trial_at_10.74_eV": {"O 62": [0.04, 0.2, 0.06], "Ga 64": [-0.09, -0.12, -0.26], "In 66": [-0.28, 0.02, 0.0], "Zn 67": [0.14, -0.44, 0.17], "In 68": [0.05, -0.24, 0.11], "Ga 69": [-0.02, 0.26, 0.16], "Ga 70": [0.12, -0.16, -0.11], "O 71": [0.1, -0.47, 0.09], "O 73": [-0.03, -0.29, 0.0], "O 74": [0.02, -0.19, 0.61], "Ga 75": [0.0, -0.67, 0.08], "O 76": [-0.61, 0.03, 6.44], "O 77": [-0.16, -0.24, 0.09], "O 78": [-0.12, -0.46, 0.24], "H 79": [-0.36, -0.31, 0.11], "O 80": [0.3, -0.33, -0.12], "H 82": [-2.82, 0.9, 0.91], "H 83": [-0.07, 0.01, -0.19], "H 84": [-0.29, -0.36, 0.34], "H 85": [-0.35, 0.14, 5.57], "H 86": [-0.55, -0.87, 0.0], "Cl 87": [0.07, -0.62, -0.17], "Cl 88": [0.1, -1.41, 0.18], "Zn 89": [0.43, -0.86, 0.18], "In 90": [0.03, -0.47, 0.09], "O 91": [0.16, -0.1, -0.1], "O 92": [0.11, -0.35, 0.11], "O 93": [-1.98, 0.92, 6.87], "O 94": [-0.47, -0.1, -0.02], "Zn 95": [-0.64, 1.01, 4.77], "Zn 96": [0.16, -0.38, -0.17], "O 97": [0.31, -0.15, -0.1], "Ga 98": [-0.16, -0.39, 7.46], "Ga 99": [-0.09, -0.23, 0.03], "O 100": [0.5, 0.19, 0.06], "O 102": [0.02, -0.5, -0.02], "O 103": [-0.11, -0.47, 0.2], "H 104": [-0.06, -0.3, -0.01], "O 105": [-1.55, 1.12, 0.56], "H 106": [0.9, 0.61, -0.04], "H 107": [-1.66, -1.27, 0.04], "H 108": [0.44, -0.16, -0.17], "H 109": [0.18, -0.03, -0.18], "Cl 110": [-0.74, 3.18, 2.26], "H 111": [-1.53, 2.35, 0.15], "Cl 112": [-1.19, -0.17, -0.1], "H 113": [-0.09, 0.5, 0.27], "Cl 114": [1.9, -2.62, 5.86], "Cl 115": [-0.1, -0.63, -0.03], "H 116": [-0.32, -0.75, -0.38]}}, "run_times": ["r²SCAN relaxation in VASP (117 atoms): 791 s on 32 vCPUs (AMD EPYC).", "single point in VASP (r²SCAN), 8 runs (110 to 117 atoms): 131 to 1,709 s each on 32 vCPUs (AMD EPYC, Intel Xeon).", "single points of a free atom or molecule in VASP, in several spin states (r²SCAN), 5 runs (2 to 7 atoms): 79 to 208 s each on 16 vCPUs (AMD EPYC, Intel Xeon).", "a leg of a r²SCAN trajectory in VASP, 31 runs (117 atoms): 278 to 4,806 s each on 32 vCPUs (AMD EPYC, Intel Xeon).", "single points in VASP (r²SCAN, r²SCAN+rVV10, PBEsol, RPBE), 2 runs (115 to 117 atoms): 325 to 1,416 s each on 32 vCPUs (AMD EPYC).", "single points of a free atom or molecule in VASP, in several spin states (r²SCAN, r²SCAN+rVV10, PBEsol, RPBE) (2 atoms): 75 s on 16 vCPUs (Intel Xeon).", "r²SCAN single point in VASP, with Bader's charges by critic2 (117 atoms): 160 s on 32 vCPUs (AMD EPYC).", "single points in VASP (r²SCAN, HSE06), 2 runs (115 to 117 atoms): 779 to 1,306 s each on 32 vCPUs (Intel Xeon).", "single points of a free atom or molecule in VASP, in several spin states (r²SCAN, HSE06) (2 atoms): 106 s on 16 vCPUs (AMD EPYC)."]}